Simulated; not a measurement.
{"material": "Pm-3m NbRh₃(100) on P-3m1 PtSe₂(0001)", "family": "joints between two conductors", "design": {"substrate": "PtSe2", "film": "NbRh3", "fit": 1}, "method": "One abrupt interface between two stoichiometric slabs in vacuum, at 0 K, with the film strained to the substrate. Indices are on the axes of each space group's standard setting. Each crystal was relaxed beforehand in r²SCAN+rVV10 in VASP. The learned potential PET-MAD ranked its faces and endings, and with D3 chose the arrangement, and but for magnetic metals and some other magnets set the film's thinning and inner displacements and each slab's far face, which DFT holds as they are. r²SCAN+rVV10 in our DFT code (PAW, 480 eV, dipole correction) relaxed up to 6 Å on each side of the interface, and the same atoms of each slab alone, for up to three pairs of endings. The values are those of the pair with the highest work of separation less the cost of its two cuts, which is the potential's less what the bare slabs gain in DFT.", "check_against_measurements": {"summary": "The works were compared with published values for 30 pairs. The 6 pairs of solid elements, whose values rest on estimated surface energies, were 0.27 J/m² off (root mean square), but the 24 of a metal on a carbide, nitride or boride, mostly measured as liquid drops and then raised by 28% (the median by which the solid metals' calculated surface energies exceed their liquids' measured surface tensions), were 1.3 J/m² too high on average, and their differences hardly beat predicting none (1.15 against 1.26 J/m²). The work functions of 41 faces, nearly all of elements, were 0.31 eV off, and 0.11 eV too low on average. Works between other compounds, and the distance, are unchecked. About a fifth of the library was added after this comparison: most of its magnets, ordered alloys and semimetals, every crystal of over 24 atoms, and those with Pr, Nd or a noble gas.", "properties": {"work of separation": {"bar": "missed, with an error in a change of 1.18 J/m², against a bar of 0.45 and 1.44 for predicting no change", "least_change_taken_as_resolved": "1.45 J/m²"}, "contact potential": {"bar": "missed, with an error in a change of 0.41 eV, against a bar of 0.30 and 0.82 for predicting no change", "least_change_taken_as_resolved": "0.45 eV"}}}, "warnings": ["Nothing tests how far the two crystals would react in time, or whether this interface could be grown. Other faces, endings or oxygen contents can give very different values."], "caution": "Some of these results are doubtful; see the notes after them.", "substrate": {"formula": "PtSe2", "space_group": "P-3m1", "lattice_lengths_A": [3.73, 3.73, 5.346], "face": "(0001)", "cells_in_the_ending": 1, "outer_planes_before_relaxing": "Se, Pt at 1.3 Å, Se at 2.6 Å", "on_the_relaxed_bare_face": "each element's outermost atom lies at a depth of 0.0 Å for Se and 1.3 Å for Pt", "bare_work_function_eV": 4.95}, "film": {"formula": "NbRh3", "space_group": "Pm-3m", "lattice_lengths_A": [3.86, 3.86, 3.86], "face": "(100)", "cells_in_the_ending": 1, "outer_planes_before_relaxing": "NbRh, Rh₂ at 1.9 Å", "on_the_relaxed_bare_face": "each element's outermost atom lies at a depth of 0.0 Å for Rh and 0.1 Å for Nb", "note": "The lattice lengths are the unstrained crystal's, and the bare levels the strained film's.", "bare_work_function_eV": 4.91}, "fit": "5 cells of NbRh₃(100) on 6 of PtSe₂(0001), with [010] along [11-20], in 72.3 Å² and 114 atoms; the film is strained by +0.4% and −3.4% in the plane and +1.6% along its normal", "values": {"work_of_separation_J_per_m2": 2.05, "shortest_distance_across_A": 2.36, "contact_potential_eV": -0.03}, "standard_errors": {"contact_potential_eV": 0.18}, "definitions": {"work_of_separation_J_per_m2": "The energy to part the interface into two relaxed slabs, with the film still strained.", "shortest_distance_across_A": "The shortest distance between an atom of the substrate and one of the film.", "contact_potential_eV": "The film's work function less the substrate's, on the bare faces that join.", "standard_errors": "Rough allowances for tied endings, a field in a slab, charge in r²SCAN's bands or a semimetal's gap on the k-mesh. They aren't statistical, and leave out the method's own error."}, "search": ["the learned potential PET-MAD, with D3's dispersion, relaxed 32 placings of 2 pairs of endings, and has a work of separation of 2.24 J/m² for this one", "PtSe₂ ends, before relaxing and in one cell of its face, in Se, Pt at 1.3 Å, Se at 2.6 Å", "NbRh₃ ends, before relaxing and in one cell of its face, in NbRh, Rh₂ at 1.9 Å"], "other_endings": ["in the same DFT with NbRh₃ ending in Rh₂, NbRh at 1.9 Å, which ranks 0.08 J/m² behind: contact potential −0.30 eV and work of separation 1.97 J/m², with a bare work function of 4.65 eV for NbRh₃ and Rh–Se nearest across (its joined cell's furthest atom, of Pt, moved 0.24 Å)"], "bonding": "shortest distance across 2.36 Å (Rh–Se, the film's atom first); contacts within 1.17 times their covalent radii and 0.7 Å of both atoms' shortest: Rh–Se 8.3 per nm² at 2.36–2.70 Å, Nb–Se 8.3 per nm² at 2.60–2.75 Å", "structure": {"cell_A": [[3.73, 0.0, 0.0], [0.0, 19.383, 0.0], [0.0, 0.0, 38.4]], "symbols": "Se Pt Se Se Pt Se Se Pt Se Se Pt Se Se Pt Se Se Pt Se Se Pt Se Se Pt Se Se Pt Se Se Pt Se Se Pt Se Se Pt Se Se Pt Se Se Pt Se Se Pt Se Se Pt Se Se Pt Se Se Pt Se Rh Rh Nb Rh Rh Rh Nb Rh Rh Rh Nb Rh Rh Rh Nb Rh Rh Rh Nb Rh Rh Rh Nb Rh Rh Rh Nb Rh Rh Rh Nb Rh Rh Rh Nb Rh Rh Rh Nb Rh Rh Rh Nb Rh Rh Rh Nb Rh Rh Rh Nb Rh Rh Rh Nb Rh Rh Rh Nb Rh", "substrate_atoms": 54, "positions_from_the_learned_potential_A": [[1.87, 1.08, 6.71], [0.01, 19.38, 8.01], [0.0, 2.15, 9.3], [1.87, 1.08, 12.0], [0.0, 0.0, 13.3], [0.0, 2.15, 14.6], [1.87, 1.09, 17.04], [0.02, 19.37, 18.3], [3.73, 2.02, 19.79], [0.01, 4.31, 6.71], [1.87, 3.23, 8.01], [1.87, 5.38, 9.3], [3.73, 4.31, 12.0], [1.87, 3.23, 13.3], [1.87, 5.38, 14.6], [3.73, 4.33, 17.41], [1.86, 3.2, 18.65], [1.85, 5.55, 20.22], [1.87, 7.54, 6.71], [0.01, 6.46, 8.01], [0.0, 8.61, 9.3], [1.87, 7.54, 12.0], [0.0, 6.46, 13.3], [0.0, 8.61, 14.6], [1.86, 7.48, 17.18], [3.72, 6.5, 18.58], [3.72, 8.77, 19.73], [0.01, 10.77, 6.71], [1.87, 9.69, 8.01], [1.87, 11.84, 9.3], [3.73, 10.77, 12.0], [1.87, 9.69, 13.3], [1.87, 11.85, 14.6], [3.72, 10.72, 16.95], [1.86, 9.71, 18.3], [1.86, 11.83, 19.59], [1.87, 14.0, 6.71], [0.01, 12.92, 8.01], [0.0, 15.07, 9.3], [1.87, 14.0, 12.0], [0.0, 12.92, 13.3], [0.0, 15.08, 14.6], [1.86, 14.05, 17.17], [3.72, 12.94, 18.39], [3.7, 15.07, 20.13], [0.01, 17.23, 6.71], [1.87, 16.15, 8.01], [1.87, 18.31, 9.3], [3.73, 17.23, 12.0], [1.87, 16.15, 13.3], [1.87, 18.31, 14.6], [0.04, 17.19, 17.08], [1.88, 16.16, 18.44], [1.88, 18.34, 19.64], [1.84, 1.58, 31.69], [3.71, 3.52, 31.68], [1.84, 3.52, 29.89], [3.7, 1.58, 29.85], [1.84, 1.58, 27.89], [3.7, 3.52, 27.88], [1.84, 3.52, 25.98], [3.7, 1.59, 25.94], [1.84, 1.59, 24.0], [3.7, 3.52, 23.94], [1.84, 3.47, 22.02], [3.7, 1.55, 22.1], [1.84, 17.09, 31.69], [3.71, 19.03, 31.68], [1.84, 19.03, 29.89], [3.7, 17.09, 29.85], [1.84, 17.09, 27.89], [3.7, 19.03, 27.88], [1.84, 19.04, 26.0], [3.7, 17.09, 25.94], [1.84, 17.09, 23.98], [3.7, 19.02, 23.98], [1.84, 19.01, 22.13], [3.7, 17.08, 22.08], [1.84, 13.21, 31.69], [3.71, 15.15, 31.68], [1.84, 15.15, 29.89], [3.7, 13.21, 29.85], [1.84, 13.21, 27.89], [3.7, 15.15, 27.88], [1.84, 15.15, 26.01], [3.7, 13.21, 25.93], [1.84, 13.22, 23.95], [3.7, 15.16, 24.01], [1.84, 15.18, 22.12], [3.7, 13.25, 22.05], [1.84, 9.34, 31.69], [3.71, 11.28, 31.68], [1.84, 11.28, 29.89], [3.7, 9.34, 29.85], [1.84, 9.34, 27.89], [3.7, 11.28, 27.88], [1.84, 11.28, 25.99], [3.7, 9.34, 25.94], [1.84, 9.35, 24.0], [3.7, 11.29, 23.95], [1.84, 11.28, 22.11], [3.71, 9.35, 22.06], [1.84, 5.46, 31.69], [3.71, 7.4, 31.68], [1.84, 7.4, 29.89], [3.7, 5.46, 29.85], [1.84, 5.46, 27.89], [3.7, 7.4, 27.88], [1.84, 7.4, 25.99], [3.7, 5.46, 25.93], [1.84, 5.45, 23.93], [3.7, 7.4, 23.97], [1.84, 7.44, 22.14], [3.71, 5.45, 22.06]], "relaxed_positions_A": [[1.87, 1.08, 6.71], [0.01, 19.38, 8.01], [0.0, 2.15, 9.3], [1.87, 1.08, 12.0], [0.0, 0.0, 13.3], [0.0, 2.15, 14.6], [1.87, 1.16, 17.07], [0.01, 19.39, 18.29], [3.73, 2.04, 19.78], [0.01, 4.31, 6.71], [1.87, 3.23, 8.01], [1.87, 5.38, 9.3], [3.73, 4.31, 12.0], [1.87, 3.23, 13.3], [1.87, 5.38, 14.6], [3.73, 4.34, 17.35], [1.86, 3.23, 18.61], [1.82, 5.52, 20.29], [1.87, 7.54, 6.71], [0.01, 6.46, 8.01], [0.0, 8.61, 9.3], [1.87, 7.54, 12.0], [0.0, 6.46, 13.3], [0.0, 8.61, 14.6], [1.89, 7.52, 17.08], [3.75, 6.57, 18.36], [3.73, 8.76, 19.66], [0.01, 10.77, 6.71], [1.87, 9.69, 8.01], [1.87, 11.84, 9.3], [3.73, 10.77, 12.0], [1.87, 9.69, 13.3], [1.87, 11.85, 14.6], [3.73, 10.78, 16.93], [1.87, 9.74, 18.23], [1.86, 11.83, 19.59], [1.87, 14.0, 6.71], [0.01, 12.92, 8.01], [0.0, 15.07, 9.3], [1.87, 14.0, 12.0], [0.0, 12.92, 13.3], [0.0, 15.08, 14.6], [1.86, 14.07, 17.16], [3.73, 12.96, 18.37], [3.69, 15.11, 20.25], [0.01, 17.23, 6.71], [1.87, 16.15, 8.01], [1.87, 18.31, 9.3], [3.73, 17.23, 12.0], [1.87, 16.15, 13.3], [1.87, 18.31, 14.6], [0.04, 17.19, 17.07], [1.89, 16.21, 18.34], [1.88, 18.33, 19.65], [1.83, 1.58, 31.73], [3.7, 3.52, 31.72], [1.83, 3.52, 29.93], [3.7, 1.58, 29.89], [1.83, 1.58, 27.93], [3.7, 3.52, 27.92], [1.83, 3.52, 26.01], [3.7, 1.59, 25.98], [1.83, 1.59, 24.02], [3.7, 3.52, 23.98], [1.83, 3.45, 22.1], [3.7, 1.54, 22.09], [1.83, 17.09, 31.73], [3.7, 19.03, 31.72], [1.83, 19.03, 29.93], [3.7, 17.09, 29.89], [1.83, 17.09, 27.93], [3.7, 19.03, 27.92], [1.83, 19.03, 26.01], [3.7, 17.09, 25.99], [1.83, 17.09, 24.0], [3.7, 19.01, 24.02], [1.83, 19.0, 22.16], [3.7, 17.1, 22.08], [1.83, 13.21, 31.73], [3.7, 15.15, 31.72], [1.83, 15.15, 29.93], [3.7, 13.21, 29.89], [1.83, 13.21, 27.93], [3.7, 15.15, 27.92], [1.83, 15.15, 26.02], [3.7, 13.21, 25.98], [1.83, 13.22, 23.97], [3.69, 15.15, 24.06], [1.83, 15.17, 22.18], [3.69, 13.22, 22.05], [1.83, 9.34, 31.73], [3.7, 11.27, 31.72], [1.83, 11.27, 29.93], [3.7, 9.34, 29.89], [1.83, 9.33, 27.93], [3.7, 11.27, 27.92], [1.83, 11.28, 26.0], [3.7, 9.34, 25.98], [1.83, 9.34, 24.01], [3.7, 11.28, 23.98], [1.83, 11.28, 22.13], [3.7, 9.35, 22.0], [1.83, 5.46, 31.73], [3.7, 7.4, 31.72], [1.83, 7.4, 29.93], [3.7, 5.46, 29.89], [1.83, 5.46, 27.93], [3.7, 7.4, 27.92], [1.83, 7.4, 26.01], [3.7, 5.46, 25.95], [1.83, 5.44, 23.94], [3.7, 7.4, 23.97], [1.83, 7.46, 22.19], [3.7, 5.44, 22.05]], "largest_force_eV_per_A": 0.039}, "notes_on_the_results": {"warnings": ["PtSe₂ has few states at its Fermi level, which its faces, strain or doping can therefore move, and it's calculated without spin–orbit coupling. On this k-mesh its slab shows a gap of 0.35 eV, within which that level is unsure, and the standard errors allow half of it.", "The calculated cell of PtSe₂ differs in shape from its measured one by over 5%, so the fit and the strains may not be the real crystal's."]}, "run_times": ["structure search with the learned potential PET-MAD and D3 (114 atoms): 157 s on 16 vCPUs (AMD EPYC).", "r²SCAN+rVV10 relaxation of a slab in our DFT code, 5 runs (54 to 114 atoms): 66 to 846 s each on 16 vCPUs (Intel Xeon).", "r²SCAN+rVV10 single point of a slab in our DFT code, 4 runs (60 to 114 atoms): 49 to 530 s each on 60 vCPUs (AMD EPYC, Intel Xeon).", "r²SCAN+rVV10 single point of a slab in our DFT code (54 atoms): 430 s on 16 vCPUs (Intel Xeon)."]}